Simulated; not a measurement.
{"formula": "PbI2", "space_group": "R-3m", "property": "orbital make-up of the electronic states", "method": {"name": "r²SCAN+rVV10, with Löwdin's projections of the states", "program": "our DFT code", "known_error": "In our tests on 61 crystals, our DFT code and VASP agreed within 0.05 eV on a centre and 1 point on a share nine times in ten, but another choice of orbitals often changes a share by 10 to 60% of itself, and typically moves a centre by 0.1 eV, or by 0.3 for an early metal's d and 0.7 for a metal's p."}, "notes": ["Our DFT code projects the states on free atoms' orbitals, made orthogonal by Löwdin's method, and our own script averages over energy, so counts and shares are approximate.", "A shell's centre is the mean energy of the middle 80% of its filled states, over all its element's atoms, and its marks are the means around their 10% and 90% points. Its count includes its share of the bonds, so a formally empty shell has one too.", "Energies are from the valence-band top, and states are counted down to −17 eV. A shell may have gaps between its marks, so its centre is a mean and needn't be a level. Weight in a distant band can pull a mark far out, and the centre too.", "The shares of the highest filled and the lowest empty state are means over any states that are degenerate with them. Those within 0.3 eV can differ, since a flatter band nearby can outweigh that state.", "The rest of the states lies in shells that aren't named, such as most elements' outer s, or in no orbital, as between the atoms.", "These states are calculated without spin–orbit coupling, which would split I 5p and Pb 6p.", "The remaining notes are on the crystal's structure and ground state.", "Without spin–orbit coupling, the gap in r²SCAN+rVV10 of a halide of Tl or Pb is typically about 10% too narrow.", "With spin–orbit coupling a gap in r²SCAN+rVV10 is usually too narrow, so it needn't be nearer the real one than the gap without."], "structure": {"cell": {"a": 4.561, "c": 21.282}, "sites": [["Pb", "3a", 0, 0, 0], ["I", "6c", 0, 0, 0.245]], "relaxed_in": "r²SCAN+rVV10", "starting_structure": "a measured one from the Crystallography Open Database"}, "values": {"filled_shells": {"Pb 6s": {"electrons_per_atom": 2.0, "centre_eV": -6.92, "lower_mark_eV": -8.5, "upper_mark_eV": -1.4}, "Pb 6p": {"electrons_per_atom": 1.6, "centre_eV": null, "lower_mark_eV": null, "upper_mark_eV": -1.5}, "I 5p": {"electrons_per_atom": 5.3, "centre_eV": -1.57, "lower_mark_eV": -3.1, "upper_mark_eV": -0.5}}, "shares_within_0.3_eV_of_the_valence_band_top_percent": {"I 5p": 85, "Pb 6s": 14, "Pb 6p": 1, "the rest": 1}, "shares_within_0.3_eV_of_the_conduction_band_bottom_percent": {"Pb 6p": 78, "I 5p": 8, "the rest": 14}, "shares_of_the_highest_filled_state_percent": {"I 5p": 83, "Pb 6s": 15, "the rest": 2}, "shares_of_the_lowest_empty_state_percent": {"Pb 6p": 82, "I 5p": 2, "the rest": 16}}, "ground_state": {"method": "r²SCAN+rVV10", "program": "our DFT code", "energy_above_hull_meV_per_atom": 0, "magnetic_order": "none"}, "notes_on_the_results": {"notes": ["Part of Pb 6p lies far down, among the s bands, which pull its lower mark down to −11.2 eV, and can pull its centre too, which comes out at −3.22 eV, so neither is given as a value."]}, "run_times": {"this_property": ["Our DFT code, r²SCAN+rVV10 single point with density of states (3 atoms, 7×7×7 k-mesh, 14×14×14 k-mesh for the density of states): 8 s on 16 vCPUs (AMD EPYC)."]}}